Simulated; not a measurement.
{"formula": "C4H4CoN2O6V2", "space_group": "C2/c", "property": "effective masses", "method": {"name": "r²SCAN+rVV10 without spin–orbit coupling or phonons, as the bare bands' conductivity masses, averaged over each edge's carriers at 300 K", "program": "The DFT code and BoltzTraP2 26.3.1", "known_error": "We have no test on magnets or on bands as narrow as its electrons' and holes', whose masses depend strongly on the functional, and whose real carriers often hop as small polarons."}, "notes": ["A carrier's mass is the harmonic mean over directions.", "The distance to the next band is the least at one k-point, among the states within 0.1 eV of the edge.", "The moments are held in their order, which a real crystal may have lost at 300 K. Another order, even of nearly the same energy, can halve or double a heavy mass.", "Coordinates of k are in the reciprocal axes of the conventional cell.", "The remaining notes are on the crystal's structure and ground state.", "Without a U, the gap in r²SCAN+rVV10 of a compound with moments on an open d shell can be several times too narrow.", "r²SCAN+rVV10 can choose the wrong magnetic order, or give one to a crystal that really has none."], "caution": "Some of these results are doubtful; see the notes after them.", "values": {"electron_mass_mₑ": 7.5, "electron_masses_by_direction_mₑ": {"at 27° from [101]": 6.1, "along b": 7.2, "at 8° from [10−1]": 10}, "electron_density_of_states_mass_mₑ": 7.3, "effective_density_of_conduction_states_at_300_K_per_cm3": 4.9e+20, "conduction_bottom_at": "zone-boundary point k = (0.5, 0.5, 0)", "distance_to_the_next_conduction_band_of_its_spin_eV": 0.21, "hole_mass_mₑ": 7.4, "hole_masses_by_direction_mₑ": {"at 10° from c": 3.7, "at 10° from the normal to the bc plane": 13, "along b": 18}, "hole_density_of_states_mass_mₑ": 7.2, "effective_density_of_valence_states_at_300_K_per_cm3": 4.8e+20, "valence_top_at": "Γ", "distance_to_the_next_valence_band_of_its_spin_eV": 0.06}, "structure": {"cell": {"a": 12.778, "b": 9.746, "c": 6.988, "beta": 111.73}, "sites": [["Co", "4c", 0.25, 0.25, 0], ["V", "8f", 0.1062, 0.0239, 0.1927], ["C", "4e", 0, 0.415, 0.25], ["C", "4e", 0, 0.6876, 0.25], ["C", "8f", 0.0992, 0.4884, 0.3387], ["O", "8f", 0.0598, 0.0465, 0.4223], ["O", "8f", 0.1728, 0.1649, 0.1788], ["O", "8f", 0.1987, 0.0991, 0.8077], ["N", "8f", 0.0992, 0.3739, 0.839], ["H", "4e", 0, 0.304, 0.25], ["H", "4e", 0, 0.7985, 0.25], ["H", "8f", 0.1798, 0.4377, 0.4106]], "relaxed_in": "r²SCAN+rVV10", "starting_structure": "a measured one from the Crystallography Open Database"}, "ground_state": {"method": "r²SCAN+rVV10", "program": "dft", "energy_above_hull_meV_per_atom": 150, "magnetic_order": "antiferromagnetic"}, "notes_on_the_results": {"notes": ["The gap of these bands, 1.26 eV, is well under HSE06's, 2.98, but HSE06 can overstate the gaps of such compounds, so either may be the nearer.", "The remaining notes are on the crystal's structure and ground state.", "Learned potentials relaxed some other structures of this formula and put them higher, and DFT didn't calculate them, so one may still be lower."]}, "run_times": {"this_property": ["r²SCAN+rVV10 single point with band energies, 4 runs (38 atoms, 120 k-points, spin-polarised): from 89 s (bands at 74 k-points) to 2.4 min (bands at 320 k-points) on 16 vCPUs (AMD EPYC), summing to 8.4 min.", "BoltzTraP2, band interpolation and Boltzmann transport (38 atoms, 10 bands, 337 irreducible k-points): 5 s on 4 vCPUs (Intel Xeon).", "Together these used 2.2 vCPU-hours."]}}